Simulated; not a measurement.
{"series": "Core levels after adsorption of compounds of Hf on fluorinated monoclinic HfO₂(-111), with 18.3 F per nm²", "what_changes": "the ligands", "about": "These values are gathered from the members' own records, and the series may have further members that aren't given here. A pair of members is compared in the methods that have both. The methods disagree on it if two put it in opposite orders, each by more than any stated margin, and it's otherwise too close to tell if one is within that margin. Signs are counted likewise. A percentage is null where the mean size is within the margin. Agreement between methods doesn't show that they're right.", "quantities": [{"quantity": "Hf 4f7/2 binding energy from the clean face's vacuum level, in eV", "methods_and_checks": ["Plane-wave PAW DFT in VASP 6.6.1, as the difference of total energies with and without a core hole, corrected on a surface for the hole's periodic images. Each functional takes the same structure, which r²SCAN+rVV10 in our DFT code relaxed, mostly from a learned potential's proposal. Each element's binding energies are tied to one measured line, so the functionals' agreement on their size shows little, and it's their changes between members that test them. The runs have a frozen core, and on our test molecules r²SCAN's 2p shifts of Al, Si, P and S were on average 6 to 7% larger than all-electron PySCF's, by up to 0.6 eV, and some metals' were off by as large a share or more. A small shift whose initial- and final-state parts nearly cancel can be off by a larger one. A member with unlike atoms of an element gives the sort that its note names. Unless the quantity names an element, that atom can be of another element from one member to the next, as the one that binds comes first. Outside metals each face has its own zero, its vacuum level, so a change of binding energy between faces includes that of their potentials, and spectra wouldn't show it as it stands. Members can differ in their site and coverage, and their own records have the known errors."], "members": [{"member": "HfCl4", "note": "4f7/2 of Hf in HfCl4, bonded to 4 Cl, and to 2 F of the surface; its own record has a doubt; its sort is unchecked against measurements", "r²SCAN": 23.66, "HSE06": 23.72, "PBEsol": 23.2}, {"member": "HfI4", "note": "4f7/2 of Hf in HfI4, bonded to 4 I, and to 2 F of the surface; its sort is unchecked against measurements", "r²SCAN": 23.01, "HSE06": 23.1, "PBEsol": 22.62}, {"member": "Hf(NMe2)4", "note": "4f7/2 of Hf in Hf(NMe2)4, bonded to 4 N, and to 2 F of the surface; its own record has a doubt; its sort is unchecked against measurements", "r²SCAN": 23.09, "HSE06": 23.16, "PBEsol": 22.69}, {"member": "HfCp(NMe2)3", "note": "4f7/2 of Hf in HfCp(NMe2)3, bonded to 3 N and 5 C, and to F of the surface; its sort is unchecked against measurements", "r²SCAN": 22.54, "HSE06": 22.55, "PBEsol": 22.16}, {"member": "Hf(NEtMe)4", "note": "4f7/2 of Hf in Hf(NEtMe)4, bonded to 4 N, and to F of the surface; its own record has a doubt; its sort is unchecked against measurements", "r²SCAN": 21.61, "HSE06": 21.65, "PBEsol": 21.26}], "agreement": {"margin": 0.1, "all methods": {"on_each_member's_sign": {"agree": 5, "disagree": 0}, "on_each_pair's_order": {"agree": 9, "disagree": 0, "too_close_to_tell": 1}}, "HSE06 against r²SCAN": {"on_each_member's_sign": {"agree": 5, "disagree": 0}, "on_each_pair's_order": {"agree": 9, "disagree": 0, "too_close_to_tell": 1}, "mean_difference": 0.054, "mean_absolute_difference_as_percent_of_the_mean_size": 0.2, "mean_absolute_difference_in_changes_between_members_as_percent_of_their_mean_size": 4.1}, "PBEsol against r²SCAN": {"on_each_member's_sign": {"agree": 5, "disagree": 0}, "on_each_pair's_order": {"agree": 9, "disagree": 0, "too_close_to_tell": 1}, "mean_difference": -0.396, "mean_absolute_difference_as_percent_of_the_mean_size": 1.7, "mean_absolute_difference_in_changes_between_members_as_percent_of_their_mean_size": 5.2}}}, {"quantity": "shift of the named atom's line from the free molecule's, in eV", "methods_and_checks": ["Plane-wave PAW DFT in VASP 6.6.1, as the difference of total energies with and without a core hole, corrected on a surface for the hole's periodic images. Each functional takes the same structure, which r²SCAN+rVV10 in our DFT code relaxed, mostly from a learned potential's proposal. Each element's binding energies are tied to one measured line, so the functionals' agreement on their size shows little, and it's their changes between members that test them. The runs have a frozen core, and on our test molecules r²SCAN's 2p shifts of Al, Si, P and S were on average 6 to 7% larger than all-electron PySCF's, by up to 0.6 eV, and some metals' were off by as large a share or more. A small shift whose initial- and final-state parts nearly cancel can be off by a larger one. A member with unlike atoms of an element gives the sort that its note names. Unless the quantity names an element, that atom can be of another element from one member to the next, as the one that binds comes first. Outside metals each face has its own zero, its vacuum level, so a change of binding energy between faces includes that of their potentials, and spectra wouldn't show it as it stands. Members can differ in their site and coverage, and their own records have the known errors."], "members": [{"member": "HfCl4", "note": "4f7/2 of Hf in HfCl4, bonded to 4 Cl, and to 2 F of the surface; counted from free HfCl4's Hf bonded to 4 Cl; its own record has a doubt; its sort is unchecked against measurements", "r²SCAN": -0.61, "HSE06": -0.55, "PBEsol": -0.69}, {"member": "HfI4", "note": "4f7/2 of Hf in HfI4, bonded to 4 I, and to 2 F of the surface; counted from free HfI4's Hf bonded to 4 I; its sort is unchecked against measurements", "r²SCAN": -0.29, "HSE06": -0.24, "PBEsol": -0.34}, {"member": "Hf(NMe2)4", "note": "4f7/2 of Hf in Hf(NMe2)4, bonded to 4 N, and to 2 F of the surface; counted from free Hf(NMe2)4's Hf bonded to 4 N; its own record has a doubt; its sort is unchecked against measurements", "r²SCAN": 2.89, "HSE06": 2.97, "PBEsol": 2.77}, {"member": "HfCp(NMe2)3", "note": "4f7/2 of Hf in HfCp(NMe2)3, bonded to 3 N and 5 C, and to F of the surface; counted from free HfCp(NMe2)3's Hf bonded to 3 N and 5 C; its sort is unchecked against measurements", "r²SCAN": 2.1, "HSE06": 2.17, "PBEsol": 1.99}, {"member": "Hf(NEtMe)4", "note": "4f7/2 of Hf in Hf(NEtMe)4, bonded to 4 N, and to F of the surface; counted from free Hf(NEtMe)4's Hf bonded to 4 N; its own record has a doubt; its sort is unchecked against measurements", "r²SCAN": 1.47, "HSE06": 1.52, "PBEsol": 1.4}], "agreement": {"margin": 0.1, "all methods": {"on_each_member's_sign": {"agree": 5, "disagree": 0}, "on_each_pair's_order": {"agree": 10, "disagree": 0}}, "HSE06 against r²SCAN": {"on_each_member's_sign": {"agree": 5, "disagree": 0}, "on_each_pair's_order": {"agree": 10, "disagree": 0}, "mean_difference": 0.062, "mean_absolute_difference_as_percent_of_the_mean_size": 4.2, "mean_absolute_difference_in_changes_between_members_as_percent_of_their_mean_size": 0.9}, "PBEsol against r²SCAN": {"on_each_member's_sign": {"agree": 5, "disagree": 0}, "on_each_pair's_order": {"agree": 10, "disagree": 0}, "mean_difference": -0.086, "mean_absolute_difference_as_percent_of_the_mean_size": 5.8, "mean_absolute_difference_in_changes_between_members_as_percent_of_their_mean_size": 1.9}}}, {"quantity": "shift from the substrate's own line, of a surface atom that the species has changed, in eV", "methods_and_checks": ["Plane-wave PAW DFT in VASP 6.6.1, as the difference of total energies with and without a core hole, corrected on a surface for the hole's periodic images. Each functional takes the same structure, which r²SCAN+rVV10 in our DFT code relaxed, mostly from a learned potential's proposal. Each element's binding energies are tied to one measured line, so the functionals' agreement on their size shows little, and it's their changes between members that test them. The runs have a frozen core, and on our test molecules r²SCAN's 2p shifts of Al, Si, P and S were on average 6 to 7% larger than all-electron PySCF's, by up to 0.6 eV, and some metals' were off by as large a share or more. A small shift whose initial- and final-state parts nearly cancel can be off by a larger one. A member with unlike atoms of an element gives the sort that its note names. Unless the quantity names an element, that atom can be of another element from one member to the next, as the one that binds comes first. Outside metals each face has its own zero, its vacuum level, so a change of binding energy between faces includes that of their potentials, and spectra wouldn't show it as it stands. Members can differ in their site and coverage, and their own records have the known errors."], "members": [{"member": "HfCl4", "note": "4f7/2 of surface Hf bonded to 3 O and 4 F, and to Cl of the species; its own record has a doubt; its sort is unchecked against measurements. Its energy was slow to settle, probably as electrons drifted into a level that the hole pulls down, so every functional's value may include some or all of that transfer.", "HSE06": 1.01, "PBEsol": 0.9}, {"member": "HfI4", "note": "4f7/2 of surface Hf bonded to 3 O and 4 F, and to I of the species; its own record has a doubt; its sort is unchecked against measurements. Its energy was slow to settle, probably as electrons drifted into a level that the hole pulls down, so every functional's value may include some or all of that transfer.", "HSE06": 0.76, "PBEsol": 0.66}, {"member": "Hf(NMe2)4", "note": "4f7/2 of surface Hf bonded to 5 F and 2 O, and to N of the species; its own record has a doubt; its sort is unchecked against measurements. Its energy was slow to settle, probably as electrons drifted into a level that the hole pulls down, so every functional's value may include some or all of that transfer.", "r²SCAN": 1.42, "HSE06": 1.49, "PBEsol": 1.36}, {"member": "HfCp(NMe2)3", "note": "4f7/2 of surface Hf bonded to 6 F, and to N of the species; its own record has a doubt; its sort is unchecked against measurements. Its energy was slow to settle, probably as electrons drifted into a level that the hole pulls down, so every functional's value may include some or all of that transfer.", "r²SCAN": 1.38, "HSE06": 1.52, "PBEsol": 1.35}, {"member": "Hf(NEtMe)4", "note": "4f7/2 of surface Hf bonded to 4 F and O, and to N of the species; its own record has a doubt; its sort is unchecked against measurements. Its energy was slow to settle, probably as electrons drifted into a level that the hole pulls down, so every functional's value may include some or all of that transfer.", "HSE06": 0.46, "PBEsol": 0.4}]}, {"quantity": "N 1s binding energy from the clean face's vacuum level, in eV", "methods_and_checks": ["Plane-wave PAW DFT in VASP 6.6.1, as the difference of total energies with and without a core hole, corrected on a surface for the hole's periodic images. Each functional takes the same structure, which r²SCAN+rVV10 in our DFT code relaxed, mostly from a learned potential's proposal. Each element's binding energies are tied to one measured line, so the functionals' agreement on their size shows little, and it's their changes between members that test them. The runs have a frozen core, and on our test molecules r²SCAN's 2p shifts of Al, Si, P and S were on average 6 to 7% larger than all-electron PySCF's, by up to 0.6 eV, and some metals' were off by as large a share or more. A small shift whose initial- and final-state parts nearly cancel can be off by a larger one. A member with unlike atoms of an element gives the sort that its note names. Unless the quantity names an element, that atom can be of another element from one member to the next, as the one that binds comes first. Outside metals each face has its own zero, its vacuum level, so a change of binding energy between faces includes that of their potentials, and spectra wouldn't show it as it stands. Members can differ in their site and coverage, and their own records have the known errors."], "members": [{"member": "Hf(NMe2)4", "note": "1s of N in Hf(NMe2)4, bonded to 2 C and Hf, and to Hf of the surface; the mean of 1 at 404.86 and 1 at 405.44 in r²SCAN; its own record has a doubt; its sort is unchecked against measurements", "r²SCAN": 405.15, "HSE06": 405.32, "PBEsol": 405.22}, {"member": "HfCp(NMe2)3", "note": "1s of N in HfCp(NMe2)3, bonded to 2 C and Hf, and to Hf of the surface; its sort is unchecked against measurements", "r²SCAN": 405.78, "HSE06": 405.95, "PBEsol": 405.82}, {"member": "Hf(NEtMe)4", "note": "1s of N in Hf(NEtMe)4, bonded to 2 C and Hf, and to Hf of the surface; its own record has a doubt; its sort is unchecked against measurements", "r²SCAN": 405.08, "HSE06": 405.23, "PBEsol": 405.15}], "agreement": {"margin": 0.1, "all methods": {"on_each_member's_sign": {"agree": 3, "disagree": 0}, "on_each_pair's_order": {"agree": 2, "disagree": 0, "too_close_to_tell": 1}}, "HSE06 against r²SCAN": {"on_each_member's_sign": {"agree": 3, "disagree": 0}, "on_each_pair's_order": {"agree": 2, "disagree": 0, "too_close_to_tell": 1}, "mean_difference": 0.163, "mean_absolute_difference_as_percent_of_the_mean_size": 0.0, "mean_absolute_difference_in_changes_between_members_as_percent_of_their_mean_size": 2.9}, "PBEsol against r²SCAN": {"on_each_member's_sign": {"agree": 3, "disagree": 0}, "on_each_pair's_order": {"agree": 2, "disagree": 0, "too_close_to_tell": 1}, "mean_difference": 0.06, "mean_absolute_difference_as_percent_of_the_mean_size": 0.0, "mean_absolute_difference_in_changes_between_members_as_percent_of_their_mean_size": 4.3}}}, {"quantity": "C 1s binding energy from the clean face's vacuum level, in eV", "methods_and_checks": ["Plane-wave PAW DFT in VASP 6.6.1, as the difference of total energies with and without a core hole, corrected on a surface for the hole's periodic images. Each functional takes the same structure, which r²SCAN+rVV10 in our DFT code relaxed, mostly from a learned potential's proposal. Each element's binding energies are tied to one measured line, so the functionals' agreement on their size shows little, and it's their changes between members that test them. The runs have a frozen core, and on our test molecules r²SCAN's 2p shifts of Al, Si, P and S were on average 6 to 7% larger than all-electron PySCF's, by up to 0.6 eV, and some metals' were off by as large a share or more. A small shift whose initial- and final-state parts nearly cancel can be off by a larger one. A member with unlike atoms of an element gives the sort that its note names. Unless the quantity names an element, that atom can be of another element from one member to the next, as the one that binds comes first. Outside metals each face has its own zero, its vacuum level, so a change of binding energy between faces includes that of their potentials, and spectra wouldn't show it as it stands. Members can differ in their site and coverage, and their own records have the known errors."], "members": [{"member": "Hf(NMe2)4", "note": "1s of C in Hf(NMe2)4, bonded to 3 H and N; its own record has a doubt; its sort is unchecked against measurements", "r²SCAN": 292.31, "HSE06": 292.4, "PBEsol": 292.18}, {"member": "HfCp(NMe2)3", "note": "1s of C in HfCp(NMe2)3, bonded to 3 H and N; the mean of 1 at 291.45 and 5 at 292.30 in r²SCAN; its sort is unchecked against measurements", "r²SCAN": 292.16, "HSE06": 292.23, "PBEsol": 292.07}, {"member": "Hf(NEtMe)4", "note": "1s of C in Hf(NEtMe)4, bonded to 3 H and N; the mean of 2 at 291.16 and 2 at 291.94 in r²SCAN; its own record has a doubt; its sort is unchecked against measurements", "r²SCAN": 291.55, "HSE06": 291.61, "PBEsol": 291.49}], "agreement": {"margin": 0.1, "all methods": {"on_each_member's_sign": {"agree": 3, "disagree": 0}, "on_each_pair's_order": {"agree": 3, "disagree": 0}}, "HSE06 against r²SCAN": {"on_each_member's_sign": {"agree": 3, "disagree": 0}, "on_each_pair's_order": {"agree": 3, "disagree": 0}, "mean_difference": 0.0733, "mean_absolute_difference_as_percent_of_the_mean_size": 0.0, "mean_absolute_difference_in_changes_between_members_as_percent_of_their_mean_size": 3.9}, "PBEsol against r²SCAN": {"on_each_member's_sign": {"agree": 3, "disagree": 0}, "on_each_pair's_order": {"agree": 3, "disagree": 0}, "mean_difference": -0.0933, "mean_absolute_difference_as_percent_of_the_mean_size": 0.0, "mean_absolute_difference_in_changes_between_members_as_percent_of_their_mean_size": 9.2}}}]}